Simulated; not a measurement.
{"formula": "Ni", "space_group": "Fm-3m", "property": "magnetic ground state among collinear orders", "method": {"name": "r²SCAN", "program": "dft", "known_error": "On metals of V to Ni other than oxides and halides in our tests, it told rightly whether a magnet has a net moment or is an antiferromagnet in 82 of 96, made strong magnets' net moments 14% too large on average, and gave moments to 13 of 22 that have no magnetic order."}, "notes": ["The moments are spins alone, and a site's is that within a sphere whose radius is about 0.4 of its atom's shortest bond.", "Moments that are too large can reverse the polarisation's sign, as they do in iron.", "In our tests r²SCAN made most magnetic metals' net moments too large, a few by over half. A weak moment can be several times too large, and even a large one may not be real."], "caution": "Some of these results are doubtful; see the notes after them.", "values": {"magnetic_order": "ferromagnetic", "kind_of_order_is_decided_in_this_method": true, "net_moment_μB_per_formula_unit": 0.74, "magnetisation_T": 0.82, "site_moments_μB": {"Ni": 0.81}, "spin_polarisation_at_fermi_level_percent": -76, "list_of_orders": [{"order": "parallel spins", "energy_meV_per_magnetic_atom": 0}, {"order": "spins opposed in 1/4 of the Ni–Ni pairs at 2.46 Å and half at 3.48 Å", "energy_meV_per_magnetic_atom": 67}, {"order": "spins opposed in 1/3 of the Ni–Ni pairs at 2.46 Å and 1/3 at 3.48 Å (0.6 μB on Ni)", "energy_meV_per_magnetic_atom": 90}, {"order": "spins opposed in half of the Ni–Ni pairs at 2.46 Å and all at 3.48 Å (0.5 μB on Ni)", "energy_meV_per_magnetic_atom": 95}]}, "measured": ["The measured magnetic order is ferromagnetic (quoted by Roman et al., arXiv:0905.0152, 2009).", "The measured net moment is 0.616 μB per formula unit, extrapolated to 0 K (quoted by Jones et al., arXiv:2203.11238, 2022).", "A real order can be non-collinear, or repeat over a longer distance than any of the few arrangements that are calculated.", "A measured moment includes the orbital part, which a calculation without spin–orbit coupling leaves out.", "Measured: ordered moment 0.6 μB (for Ni, reduced to saturation at 0 K).", "Measured: ordered moment 0.62 μB (for Ni, neutron scattering).", "Measured: ordered moment 0.6 μB (fcc, for Ni, 0 K, neutron diffraction).", "Measured: saturation magnetisation 0.641 T.", "Measured: saturation magnetisation 0.6083 T (fcc, 288 K).", "Measured: saturation magnetisation 0.616 T.", "Measured: saturation moment per atom 0.604 μB (fcc).", "Measured: saturation moment per atom 0.604 μB (extrapolated to 0 K).", "Measured: saturation moment per atom 0.6 μB (bulk)."], "structure": {"cell": {"a": 3.478}, "sites": [["Ni", "4a", 0, 0, 0]], "relaxed_in": "r²SCAN", "starting_structure": "a measured one from the Crystallography Open Database"}, "ground_state": {"method": "r²SCAN", "program": "dft", "energy_above_hull_meV_per_atom": 0}, "notes_on_the_results": {"notes": ["By their coarse meshes of k-points, the list's energies can be several meV off.", "The polarisation is averaged over about 0.1 eV, and is negative since it favours the minority spin.", "Only estimates put some other structures of this formula higher, so one may still be lower. They rest partly on a stored DFT result in the DFT code's r²SCAN, and partly on a structure that a learned potential relaxed, and DFT didn't.", "This is the lowest state found from seven collinear starts. The list's distances and energies, per Ni, are from rougher runs with fewer k-points, on the structure relaxed from parallel spins. With the two compared states relaxed and with the full k-points, the best other state of short period lies 92 meV per Ni higher. An order that turns over less often, as with two layers up and two down, lies closer to parallel spins, at +67 meV per Ni in the rougher runs, but isn't counted as the best other state. The list leaves out further states, from +112 up."]}}